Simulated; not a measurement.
{"formula": "Ba2Ag2NiO2Se2", "space_group": "I4/mmm", "property": "surface energy and band edges", "of": {"face": "(0 0 1)", "terminations": ["half a plane of Se, with Ba at 1.51 Å beneath it as cut", "half a plane of Se, with 2 Ag at 1.78 Å beneath it as cut"]}, "method": {"name": "r²SCAN on a slab, with HSE06 for the band edges that are marked so", "program": "dft", "known_error": "Magnets with a gap are untested, and on ten faces of other crystals ionisation energies were on average 0.8 eV too low in r²SCAN and 0.4 eV off in HSE06, and up to 1.7 and 1.1 too low."}, "notes": ["The slab was started in the crystal's magnetic order, and no other was tried at the face.", "The band edges are the crystal's own, and leave out the face's states in the gap, which either side may hold.", "The moments are sizes, for each element's outermost atoms, however deep those lie. Each is within a sphere whose radius is about 0.4 of its atom's shortest bond, so a change in that bond at the face changes the value by that alone.", "The cut leaves half of one plane on each side, and a face that ends in a whole plane can have very different values.", "The slab's two sides differ, so its energy and stress are their means, and any pair of numbers is in the order of the terminations.", "The slab's atoms weren't shaken in DFT, so any distortion that orders the orbitals at the face may have been missed. In our tests with a U on six faces whose ions have a choice of orbitals, shaking lowered two surface energies, by 12 and 23%.", "The slab is bare and stoichiometric. A learned potential (PET-OMat) chose its cut and starting positions, from which r²SCAN relaxed it, with its middle held. A reconstruction may have been missed.", "The remaining notes are on the crystal's structure and ground state.", "r²SCAN can choose the wrong magnetic order, or give one to a crystal that really has none."], "caution": "Some of these results are doubtful; see the notes after them.", "values": {"mean_surface_energy_J_per_m2": 0.69, "ionisation_energy_eV": [4.85, 5.92], "electron_affinity_eV": [4.32, 5.39], "ionisation_energy_hse06_eV": [5.18, 6.43], "electron_affinity_hse06_eV": [3.66, 4.91], "empty_surface_states_below_conduction_bottom_eV": 0.25, "mean_tensile_surface_stress_averaged_over_directions_N_per_m": 0.4, "outer_atoms_move_out_from_slab_middle_A": [{"Se": -0.37}, {"Se": -0.07}], "moment_within_spheres_of_topmost_atoms_μB": [{"Ni": 1.5}, {"Ni": 1.53}], "their_moment_within_spheres_in_the_crystal_μB": [{"Ni": 1.54}, {"Ni": 1.54}]}, "structure": {"cell": {"a": 4.218, "c": 20.013}, "sites": [["Ag", "4d", 0, 0.5, 0.25], ["Ba", "4e", 0, 0, 0.4143], ["Ni", "2a", 0, 0, 0], ["O", "4c", 0, 0.5, 0], ["Se", "4e", 0, 0, 0.161]], "relaxed_in": "r²SCAN", "starting_structure": "a calculated one from the Open Quantum Materials Database", "slab": {"atoms": 54, "thickness_A": 30.0, "surface_cell": {"a": 5.97, "b": 5.97, "gamma": 90.0}}}, "ground_state": {"method": "r²SCAN", "program": "dft", "energy_above_hull_meV_per_atom": 62, "magnetic_order": "antiferromagnetic"}, "notes_on_the_results": {"notes": ["Those differ slightly, which adds to the error of any difference between the runs, and can by itself fail a check.", "The cut breaks 11.2 Ag–Se (2.76 Å) and 11.2 Ba–Se (3.34 Å) bonds per nm², besides 2.8 Ni–Se (3.22 Å) contacts, for the two new faces together.", "Another cut of this face gives 0.81 J/m².", "The remaining notes are on the crystal's structure and ground state.", "Without a U, the gap in r²SCAN of a compound with moments on an open d shell can be several times too narrow."]}, "run_times": {"this_property": ["The learned potential PET-OMat, first guess at the structure, which DFT may not use (18 atoms): 12 s on 4 vCPUs (AMD EPYC).", "The learned potential PET-OMat, screening and relaxations of candidate slabs, 4 runs: from 57 s (at most 96 atoms, 1 face) to 3.7 min (at most 96 atoms, 11 faces) on 16 vCPUs, summing to 9.7 min.", "r²SCAN relaxation in a fixed cell, 10 runs (spin-polarised, cell with vacuum): from 80 s (36 atoms, 16 k-points, 5 steps) to 8.8 min (90 atoms, 6 k-points, 6 steps) on 16 vCPUs (AMD EPYC), summing to 47 min.", "r²SCAN single point, 20 runs (spin-polarised): from 23 s (36 atoms, 9 k-points, cell with vacuum) to 17 min (90 atoms, 12 k-points, cell with vacuum) on 16 vCPUs, summing to 81 min.", "r²SCAN single point, 2 runs (90 atoms, 35 k-points, spin-polarised, cell with vacuum): 20 to 21 min each on 32 vCPUs (AMD EPYC).", "r²SCAN single point with band energies, 5 runs (spin-polarised): from 23 s (18 atoms, 75 k-points, bands at 1 k-point) to 12 min (108 atoms, 8 k-points, bands at 17 k-points, cell with vacuum) on 16 vCPUs, summing to 30 min.", "r²SCAN single point with band energies (18 atoms, 36 k-points, bands at 1 k-point, spin-polarised): 22 s on 4 vCPUs (AMD EPYC).", "HSE06 single point with band energies (18 atoms, 36 k-points, bands at 2 k-points, spin-polarised): 96 s on 16 vCPUs (AMD EPYC).", "HSE06 single point, 2 runs (4 k-points, spin-polarised, cell with vacuum): 9.4 min (54 atoms) and 23 min (72 atoms) on 16 vCPUs (AMD EPYC).", "HSE06 single point, with its SCF unconverged, 2 runs (36 atoms, 9 k-points, spin-polarised, cell with vacuum): 7.6 to 11 min each on 16 vCPUs (AMD EPYC).", "HSE06 single point, with its SCF unconverged (54 atoms, 4 k-points, spin-polarised, cell with vacuum): 22 min on 32 vCPUs (AMD EPYC).", "HSE06 single point, 2 runs (36 atoms, 9 k-points, spin-polarised, cell with vacuum): 2.1 to 2.3 h each on 16 vCPUs (AMD EPYC).", "HSE06 single point (54 atoms, 4 k-points, spin-polarised, cell with vacuum): 4.3 h on 32 vCPUs (AMD EPYC).", "r²SCAN single point, 2 runs (spin-polarised, cell with vacuum): 74 s (54 atoms, 4 k-points) and 8.4 min (90 atoms, 12 k-points) on 16 vCPUs (AMD EPYC).", "r²SCAN single point with band energies (90 atoms, 12 k-points, bands at 17 k-points, spin-polarised, cell with vacuum): 14 min on 16 vCPUs (AMD EPYC).", "Together these used 307 vCPU-hours.", "These runs were for 6 cuts of its faces together."]}}